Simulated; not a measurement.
{"formula": "FeP4", "space_group": "P2_1/c", "property": "relaxed structure and ground state", "method": {"name": "PBE0", "program": "dft", "in_general": "The crystal is relaxed with density functional theory in a plane-wave PAW code, using PBE0, a hybrid functional with a quarter of exact exchange, with spin. DFT starts from a learned potential's guess (PET-MAD or PET-OMat) where that lies near the starting structure, and from the starting structure too where the guess goes far. A few collinear magnetic orders are tried wherever a moment survives, and the relaxation keeps the starting symmetry unless such an order lowers it. All this is at 0 K, for perfectly ordered crystals, without zero-point energy, spin–orbit coupling, a Hubbard U or long-range dispersion forces. Here r²SCAN relaxes each crystal first and searches its magnetic orders. PBE0 then relaxes it again on a coarser k-mesh, and its energy is corrected to the usual mesh by the change that r²SCAN shows between the two. In HSE06, where we tested it, that leaves an error of about 2 meV per atom in an insulator, and up to 20 in a metal. Where both functionals give a crystal no moments and a gap of over 0.15 eV, and r²SCAN shows that the coarser mesh displaces its structure, that is corrected in the same way.", "caveats": ["Here k is in the reciprocal axes of the conventional cell. PBE0 is meant for wide gaps. In our tests, those that it put under 5 eV were 0.5 eV too wide on average, though ZnO's and AgCl's were a little too narrow.", "If this gap lies between the filled and the empty d levels of Fe, a hybrid may overstate it, since in pyrite HSE06 sets such levels over 1 eV farther apart than GW does (Zhang and Jiang, 2021, Front. Chem. 9, 747972)."]}, "caution": "Some of these results are doubtful; see the notes after them.", "structure": {"cell": {"a": 4.61, "b": 13.576, "c": 6.973, "beta": 101.52}, "sites": [["Fe", "2a", 0, 0, 0], ["Fe", "4e", 0.1415, 0.1693, 0.3809], ["P", "4e", 0.0742, 0.7257, 0.8642], ["P", "4e", 0.198, 0.5535, 0.2505], ["P", "4e", 0.2642, 0.6135, 0.6962], ["P", "4e", 0.3475, 0.1071, 0.1468], ["P", "4e", 0.3702, 0.0555, 0.5711], ["P", "4e", 0.4942, 0.2187, 0.9682]], "relaxed_in": "PBE0", "starting_structure": "a calculated one from the Materials Project", "before_relaxation": {"space_group": "P2_1/c", "cell": {"a": 4.608, "b": 13.618, "c": 6.985, "beta": 101.53}, "sites": [["Fe", "2a", 0, 0, 0], ["Fe", "4e", 0.1422, 0.1695, 0.3813], ["P", "4e", 0.0733, 0.7249, 0.8643], ["P", "4e", 0.1967, 0.5535, 0.2505], ["P", "4e", 0.264, 0.613, 0.6954], ["P", "4e", 0.3458, 0.1073, 0.1465], ["P", "4e", 0.3687, 0.0559, 0.5707], ["P", "4e", 0.4926, 0.2193, 0.9687]]}}, "values": {"volume_Å3_per_atom": 14.25, "density_g_per_cm3": 4.19, "formation_energy_eV_per_atom": -0.298, "band_gap_eV": 2.67, "least_direct_gap_eV": 2.76, "magnetic_order": "none"}, "notes_on_the_results": {"notes": ["Relaxed FeP₄: space group P2_1/c, 30 atoms in the primitive cell, 14.25 Å³ per atom, 4.19 g/cm³", "Neighbours: Fe1 and Fe2 have 6 P at 2.17 to 2.33 Å [FeP₆ octahedron, angles 79 to 101°]. P1, P2 and P4 have 2 P at 2.15 to 2.23 Å and 2 Fe at 2.21 to 2.33 Å. P3, P5 and P6 have 3 P at 2.15 to 2.27 Å and 1 Fe at 2.17 to 2.25 Å. The shortest Fe–Fe distance is 3.47 Å.", "Formation energy: −0.298 eV per atom, from ferromagnetic bcc Fe (space group Im-3m) and black P (space group Cmce; measured enthalpies usually start from red P or else from white P, which lies higher).", "Magnetism: no moments. No lower state with moments came from a search in r²SCAN, or from a start with high spins in PBE0.", "A second start, with a U on the open shells, didn't converge in at least one of the states that were compared. So a lower state may have been missed, which can lie 0.2 eV per atom below this one.", "r²SCAN had relaxed the crystal to 14.38 Å³ per atom.", "Band gap (PBE0): 2.67 eV, indirect, from the zone-boundary point k = (0.5, 0, 0) to a point near k = (0.2, 0, −0.29). The least direct gap is 2.76 eV, at the zone-boundary point k = (0.5, 0, 0). If this gap lies between the filled and the empty d levels of Fe, a hybrid may overstate it, since in pyrite HSE06 sets such levels over 1 eV farther apart than GW does (Zhang and Jiang, 2021, Front. Chem. 9, 747972). On this structure r²SCAN's gap is 1.22 eV, from a point near k = (0.19, 0, −0.41) to a point near k = (0.2, 0, −0.29), and its least direct gap is 1.25 eV. Here k is in the reciprocal axes of the conventional cell. PBE0 is meant for wide gaps. In our tests, those that it put under 5 eV were 0.5 eV too wide on average, though ZnO's and AgCl's were a little too narrow."]}, "run_times": {"this_calculation": ["The learned potential PET-OMat, first guess at the structure, which DFT may not use (30 atoms): 12 s on 4 vCPUs (AMD EPYC).", "r²SCAN single point, 3 runs (30 atoms): from 9 s (108 k-points) to 32 s (96 k-points) on 16 vCPUs, summing to 51 s.", "r²SCAN single point (30 atoms, 12 k-points): 7 s on 4 vCPUs (AMD EPYC).", "r²SCAN relaxation (30 atoms, 20 k-points, 6 steps): 10 s on 16 vCPUs (AMD EPYC).", "PBE0 single point, 2 runs (30 atoms, 12 k-points): 47 s and 90 s (spin-polarised) on 16 vCPUs (AMD EPYC).", "PBE0 single point, with its SCF unconverged, 2 runs (30 atoms, 12 k-points, spin-polarised): 3.7 to 5.9 min each on 16 vCPUs (Intel Xeon).", "PBE0 relaxation (30 atoms, 12 k-points, 5 steps): 54 s on 16 vCPUs (AMD EPYC).", "r²SCAN single point with band energies, 3 runs (30 atoms, 20 k-points): from 10 s (bands at 58 k-points) to 28 s (bands at 85 k-points) on 16 vCPUs, summing to 55 s.", "PBE0 single point with band energies (30 atoms, 36 k-points, bands at 6 k-points): 37 s on 32 vCPUs (AMD EPYC).", "Together these used 4.3 vCPU-hours."]}}